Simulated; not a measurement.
{"formula": "Sr8N4S", "space_group": "F-43m", "property": "effective masses", "method": {"name": "r²SCAN+rVV10 without spin–orbit coupling or phonons, as the bare bands' conductivity masses, averaged over each edge's carriers at 300 K", "program": "The DFT code and BoltzTraP2 26.3.1", "known_error": "In our tests against HSE06 with spin–orbit coupling, r²SCAN's mean masses were 8% off for the electrons of 12 semiconductors and 13% off for the holes of nine, which were mostly too light."}, "notes": ["The distance to the next band is the least at one k-point, among the states within 0.1 eV of the edge."], "caution": "The crystal's structure or ground state is in some doubt; see the notes after the results.", "values": {"electron_mass_mₑ": 1.6, "electron_density_of_states_mass_mₑ": 6.5, "effective_density_of_conduction_states_at_300_K_per_cm3": 4.1e+20, "conduction_bottom_at": "L", "distance_to_the_next_conduction_band_eV": 0.31, "hole_mass_mₑ": 1.5, "hole_density_of_states_mass_mₑ": 5.0, "effective_density_of_valence_states_at_300_K_per_cm3": 2.8e+20, "valence_top_at": "L", "distance_to_the_next_valence_band_eV": 1.1}, "structure": {"cell": {"a": 11.255}, "sites": [["Sr", "16e", 0.1434, 0.1434, 0.1434], ["Sr", "16e", 0.6088, 0.6088, 0.6088], ["N", "16e", 0.3766, 0.3766, 0.3766], ["S", "4a", 0, 0, 0]], "relaxed_in": "r²SCAN+rVV10", "starting_structure": "a calculated one from the Alexandria database"}, "ground_state": {"method": "r²SCAN+rVV10", "program": "dft", "energy_above_hull_meV_per_atom": 70, "magnetic_order": "none"}, "notes_on_the_results": {"notes": ["The remaining notes are on the crystal's structure and ground state.", "At its size, the gap in r²SCAN+rVV10 is typically 20 to 40% too narrow, by our tests, and can be under half the real one."]}, "run_times": {"this_property": ["r²SCAN+rVV10 single point with band energies, 2 runs (13 atoms, 4×4×4 k-mesh): 12 s (bands at 1 k-point) and 19 s (bands at 16 k-points) on 4 vCPUs (AMD EPYC).", "r²SCAN+rVV10 single point with band energies, 5 runs (13 atoms, 4×4×4 k-mesh): from 10 s (bands at 39 k-points) to 35 s (bands at 320 k-points) on 16 vCPUs, summing to 1.7 min.", "BoltzTraP2, band interpolation and Boltzmann transport (13 atoms, 4 bands, 355 irreducible k-points): 11 s on 4 vCPUs (AMD EPYC).", "Together these used 30 vCPU-minutes."]}}